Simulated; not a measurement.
{"formula": "TiGeVO6", "space_group": "P4_2nm", "property": "orbital make-up of the electronic states", "method": {"name": "r²SCAN+U (U = 1.4 eV on Ti and 1 eV on V), with Löwdin's projections of the states", "program": "our DFT code", "known_error": "In our tests on eleven compounds of Cr to Ni, VASP's U, which acts on other orbitals than our DFT code's, gave the d states 1 to 9 points more of the valence edge, in one made the lowest empty state another band's, and moved the d states' centre up by up to 0.4 eV and the anion's p down by up to 0.6 in the five where those were compared, while another choice of orbitals often changes a share by 10 to 60% of itself."}, "notes": ["Our DFT code projects the states on free atoms' orbitals, made orthogonal by Löwdin's method, and our own script averages over energy, so counts and shares are approximate.", "A shell's centre is the mean energy of the middle 80% of its filled states, over all its element's atoms, and its marks are the means around their 10% and 90% points. Its count includes its share of the bonds, so a formally empty shell has one too.", "What a shell has below the lowest energy that is counted, as in the 2s bands of N, O and F, is left out, so its count can be short.", "Energies are from the valence-band top, and states are counted down to −12 eV, or −17 for Ge 4s. A shell may have gaps between its marks, so its centre is a mean and needn't be a level. Weight in a distant band can pull a mark far out, and the centre too.", "The U lowers the filled states of the shell that it acts on and raises the empty ones, so these figures depend on its size.", "The shares of the highest filled and the lowest empty state are means over any states that are degenerate with them. Those within 0.3 eV can differ, since a flatter band nearby can outweigh that state.", "The rest of the states lies in shells that aren't named, such as most elements' outer s, or in no orbital, as between the atoms. Most metals' empty p shells aren't projected on, so their neighbours' counts and shares take in part of that weight.", "The remaining notes are on the crystal's structure and ground state.", "r²SCAN+U can choose the wrong magnetic order, or give one to a crystal that really has none.", "A U can give moments to a compound with one d electron that really has none, as it does the metal SrVO₃, and VO₂, whose ions really pair."], "caution": "The crystal's structure or ground state is in some doubt; see the notes after the results.", "values": {"filled_shells": {"Ti 3d": {"electrons_per_atom": 1.8, "centre_eV": -3.95, "lower_mark_eV": -6.2, "upper_mark_eV": -1.8}, "Ge 4s": {"electrons_per_atom": 0.6, "centre_eV": -8.24, "lower_mark_eV": -8.5, "upper_mark_eV": -5.2}, "Ge 4p": {"electrons_per_atom": 0.9, "centre_eV": -5.47, "lower_mark_eV": -6.4, "upper_mark_eV": -3.2}, "V 3d": {"electrons_per_atom": 2.9, "centre_eV": -2.99, "lower_mark_eV": -5.9, "upper_mark_eV": -0.1}, "O 2p": {"electrons_per_atom": 4.9, "centre_eV": -3.29, "lower_mark_eV": -6.1, "upper_mark_eV": -1.3}}, "shares_within_0.3_eV_of_the_valence_band_top_percent": {"V 3d": 70, "O 2p": 23, "Ti 3d": 2, "Ge 4s": 2, "Ge 4p": 1, "the rest": 2}, "shares_within_0.3_eV_of_the_conduction_band_bottom_percent": {"V 3d": 72, "O 2p": 16, "Ti 3d": 10, "Ge 4p": 1, "Ge 4s": 1, "the rest": 1}, "shares_of_the_highest_filled_state_percent": {"V 3d": 71, "O 2p": 24, "Ge 4p": 2, "Ti 3d": 1, "Ge 4s": 1, "the rest": 2}, "shares_of_the_lowest_empty_state_percent": {"V 3d": 72, "O 2p": 15, "Ti 3d": 10, "Ge 4s": 2, "the rest": 2}}, "structure": {"cell": {"a": 4.486, "c": 8.824}, "sites": [["Ti", "2a", 0, 0, 0], ["Ge", "2a", 0, 0, 0.3387], ["V", "2a", 0, 0, 0.6708], ["O", "4c", 0.1911, 0.1911, 0.5029], ["O", "4c", 0.1986, 0.1986, 0.1783], ["O", "4c", 0.2018, 0.2018, 0.8404]], "relaxed_in": "r²SCAN+U (U = 1.4 eV on Ti and 1 eV on V)", "starting_structure": "a calculated one from the Alexandria database"}, "ground_state": {"method": "r²SCAN+U", "program": "our DFT code", "energy_above_hull_meV_per_atom": 15, "magnetic_order": "antiferromagnetic"}, "notes_on_the_results": {"notes": ["The remaining notes are on the crystal's structure and ground state.", "The electrons with a U may settle in several states, and this is the lowest that a search found in this cell."]}, "run_times": {"this_property": ["Our DFT code, r²SCAN+U single point with density of states (18 atoms, 108 k-points, 1,183-point k-mesh for the density of states, spin-polarised): 91 s on 16 vCPUs (AMD EPYC)."]}}